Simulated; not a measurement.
{"formula": "Cs2LaTbS4", "space_group": "P2/m", "property": "effective masses", "method": {"name": "r²SCAN+rVV10 without spin–orbit coupling or phonons, as the bare bands' conductivity masses, averaged over each edge's carriers at 300 K", "program": "Our DFT code and BoltzTraP2 26.3.1", "known_error": "We have no test with 4f electrons in the core, and in our tests against HSE06 with spin–orbit coupling, r²SCAN's mean masses were 8% off for the electrons of 12 semiconductors and 13% off for the holes of nine, which were mostly too light."}, "notes": ["A carrier's mass is the harmonic mean over directions.", "The distance to the next band is the least at one k-point, among the states within 0.1 eV of the edge.", "Real 4f levels, which are left out, can lie within the gap, and then take the place of a band edge.", "The remaining notes are on the crystal's structure and ground state.", "Tb is calculated as trivalent, with its 4f electrons held in the core, so their moment and levels are left out. Its PAW file is pslibrary's, regenerated with an added f projector that was set by agreement with VASP.", "The gap in r²SCAN+rVV10 is usually too narrow, but the 4f levels that are left out, above all Pr's and Tb's, can really lie inside a wide gap, and make the real one narrower still."], "values": {"electron_mass_mₑ": 0.54, "electron_masses_by_direction_mₑ": {"along b": 0.49, "at 2° from the normal to the bc plane": 0.54, "at 2° from c": 0.61}, "electron_density_of_states_mass_mₑ": 1.1, "effective_density_of_conduction_states_at_300_K_per_cm3": 2.8e+19, "conduction_bottom_at": "Γ", "distance_to_the_next_conduction_band_eV": 0.0, "hole_mass_mₑ": 1.3, "hole_masses_by_direction_mₑ": {"at 5° from a": 0.84, "along b": 1.1, "at 5° from the normal to the ab plane": 3.6}, "hole_density_of_states_mass_mₑ": 1.9, "effective_density_of_valence_states_at_300_K_per_cm3": 6.5e+19, "valence_top_at": "Γ", "distance_to_the_next_valence_band_eV": 0.0}, "structure": {"cell": {"a": 7.263, "b": 4.188, "c": 8.391, "beta": 106.7}, "sites": [["Cs", "1a", 0, 0, 0], ["Cs", "1e", 0.5, 0.5, 0], ["La", "1f", 0, 0.5, 0.5], ["Tb", "1g", 0.5, 0, 0.5], ["S", "2m", 0.2406, 0, 0.6879], ["S", "2n", 0.282, 0.5, 0.3154]], "relaxed_in": "r²SCAN+rVV10", "starting_structure": "a calculated one from the Alexandria database"}, "ground_state": {"method": "r²SCAN+rVV10", "program": "our DFT code", "energy_above_hull_meV_per_atom": 12, "magnetic_order_without_4f_moments": "none"}, "run_times": {"this_property": ["Our DFT code, r²SCAN+rVV10 single point with band energies (8 atoms, 36 k-points, bands at 64 k-points): 16 s on 4 vCPUs (Intel Xeon).", "Our DFT code, r²SCAN+rVV10 single point with band energies, 5 runs (8 atoms, 36 k-points): from 7 s (bands at 256 k-points) to 14 s (bands at 320 k-points) on 16 vCPUs (Intel Xeon), summing to 50 s.", "BoltzTraP2, band interpolation and Boltzmann transport (8 atoms, 7 bands, 707 irreducible k-points): 35 s on 4 vCPUs (AMD EPYC).", "Together these used 17 vCPU-minutes."]}}